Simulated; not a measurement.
{"formula": "HgCd2In2Br6", "space_group": "P2/m", "property": "orbital make-up of the electronic states", "method": {"name": "r²SCAN+rVV10, with Löwdin's projections of the states", "program": "our DFT code", "known_error": "In our tests on 61 crystals, our DFT code and VASP agreed within 0.05 eV on a centre and 1 point on a share nine times in ten, but another choice of orbitals often changes a share by 10 to 60% of itself, and typically moves a centre by 0.1 eV, or by 0.3 for an early metal's d and 0.7 for a metal's p."}, "notes": ["Our DFT code projects the states on free atoms' orbitals, made orthogonal by Löwdin's method, and our own script averages over energy, so counts and shares are approximate.", "A shell's centre is the mean energy of the middle 80% of its filled states, over all its element's atoms, and its marks are the means around their 10% and 90% points. Its count includes its share of the bonds, so a formally empty shell has one too.", "In our tests against measurement (in arXiv:1505.05245 and arXiv:2007.11150), r²SCAN put the d states of Zn and Cd 1.6 to 3.2 eV too high.", "Energies are from the Fermi level, and states are counted down to −17 eV. A shell may have gaps between its marks, so its centre is a mean and needn't be a level. Weight in a distant band can pull a mark far out, and the centre too.", "Densities of states are of both spins, and are converged to about 5%, except beside narrow peaks and in dips. Those at the Fermi level are averaged over about 0.1 eV, so beside a steep edge they take in its tail.", "The rest of the states lies in shells that aren't named, such as most elements' outer s, or in no orbital, as between the atoms. Most metals' empty p shells aren't projected on, so their neighbours' counts and shares take in part of that weight.", "These states are calculated without spin–orbit coupling, which would split Br 4p, Hg 5d and In 5p."], "values": {"filled_shells": {"Hg 5d": {"electrons_per_atom": 9.9, "centre_eV": -6.97, "lower_mark_eV": -7.5, "upper_mark_eV": -6.6}, "Cd 4d": {"electrons_per_atom": 10.0, "centre_eV": -9.72, "lower_mark_eV": -9.9, "upper_mark_eV": -9.6}, "In 5s": {"electrons_per_atom": 1.6, "centre_eV": -4.9, "lower_mark_eV": -7.6, "upper_mark_eV": -1.4}, "In 5p": {"electrons_per_atom": 1.5, "centre_eV": null, "lower_mark_eV": null, "upper_mark_eV": -1.1}, "Br 4p": {"electrons_per_atom": 5.5, "centre_eV": -4.01, "lower_mark_eV": -6.1, "upper_mark_eV": -2.7}}, "states_at_the_fermi_level_per_eV_per_atom": 0.033, "mean_states_per_eV_per_atom_in_ranges_from_the_fermi_level": {"−1.5 to 0 eV": 0.071, "−0.3 to 0 eV": 0.028, "0 to 0.3 eV": 0.03, "0 to 1.5 eV": 0.17}, "shares_at_the_fermi_level_percent": {"In 5p": 48, "In 5s": 22, "Br 4p": 12, "the rest": 17}, "states_at_the_fermi_level_per_eV_per_atom_of_its_element": {"Hg 5d": 0.001, "Cd 4d": 0.0, "In 5s": 0.04, "In 5p": 0.088, "Br 4p": 0.007}}, "structure": {"cell": {"a": 7.37, "b": 5.699, "c": 8.026, "beta": 108.88}, "sites": [["Hg", "1a", 0, 0, 0], ["Cd", "2n", 0.4957, 0.5, 0.7621], ["In", "2m", 0.0974, 0, 0.3657], ["Br", "2m", 0.4682, 0, 0.7252], ["Br", "2n", 0.2259, 0.5, 0.9251], ["Br", "2n", 0.2341, 0.5, 0.4229]], "relaxed_in": "r²SCAN+rVV10", "starting_structure": "a calculated one from the Alexandria database"}, "ground_state": {"method": "r²SCAN+rVV10", "program": "our DFT code", "energy_above_hull_meV_per_atom": 51, "magnetic_order": "none"}, "notes_on_the_results": {"notes": ["Part of In 5p lies far down, among the s bands, which pull its lower mark down to −13.2 eV, and can pull its centre too, which comes out at −4.48 eV, so neither is given as a value.", "Within 1.5 eV of the Fermi level the density of states, per eV and atom and averaged over about 0.1 eV, is highest (0.55) at the upper end of that range. Within 1.5 eV of the Fermi level it is lowest (0.019) at −0.05 eV.", "The remaining notes are on the crystal's structure and ground state.", "The crystal's relaxation began in space group P-1 with 11 atoms in the primitive cell, and ended within 0.03 Å of the higher symmetry of space group P2/m."]}, "run_times": {"this_property": ["Our DFT code, r²SCAN+rVV10 single point with density of states (11 atoms, 150 k-points, 1,080-point k-mesh for the density of states): 2.0 min on 16 vCPUs (Intel Xeon)."]}}